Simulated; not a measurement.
{"formula": "InGaF4", "space_group": "C2/c", "property": "electric field gradients and quadrupole couplings", "method": {"name": "r²SCAN+rVV10", "program": "dft", "known_error": "In our tests on 74 crystals, 83 quadrupole couplings of various elements lay typically 10% from the measured ones, and within 25% four times in five, though small ones can be far off."}, "notes": ["The gradients are for atoms at rest. Vzz is the tensor's principal value of largest size. A coupling is the size of eQVzz/h, for the isotope's tabulated quadrupole moment Q (Stone, IAEA, INDC(NDS)-0833, 2021). A site's number counts its element's sites in the structure's order.", "Spin–orbit coupling is left out, which can move the gradients at and beside In. In our tests it moved some heavy elements' by next to nothing, and Bi's in Bi₂Se₃ by over half.", "The remaining notes are on the crystal's structure and ground state.", "The gap of a halide in r²SCAN+rVV10 is typically 25 to 35% too narrow, by our tests."], "caution": "Some of these results are doubtful; see the notes after them.", "values": {"sites": {"In": {"Vzz_1e21_V_per_m2": -5.88, "asymmetry": 0.17, "isotope": "115In", "quadrupole_coupling_size_MHz": 110, "highest_NQR_line_MHz": 18.2}, "Ga": {"Vzz_1e21_V_per_m2": -5.78, "asymmetry": 0.93, "Vzz_axis": "towards a neighbouring F", "isotope": "69Ga", "quadrupole_coupling_size_MHz": 23.9, "highest_NQR_line_MHz": 13.6}, "F1": {"Vzz_1e21_V_per_m2": -8.94, "asymmetry": 0.81}, "F2": {"Vzz_1e21_V_per_m2": 9.51, "asymmetry": 0.54}}}, "structure": {"cell": {"a": 6.898, "b": 11.805, "c": 5.873, "beta": 112.34}, "sites": [["In", "4e", 0, 0.1294, 0.25], ["Ga", "4e", 0, 0.496, 0.25], ["F", "8f", 0.0044, 0.3939, 0.5088], ["F", "8f", 0.21, 0.007, 0.6207]], "relaxed_in": "r²SCAN+rVV10", "starting_structure": "a calculated one from the Alexandria database"}, "ground_state": {"method": "r²SCAN+rVV10", "program": "dft", "energy_above_hull_meV_per_atom": 62, "magnetic_order": "none"}, "notes_on_the_results": {"notes": ["By Löwdin's projections, Ga's p orbital along the axis of Vzz holds 0.39 electrons, and the two across it 0.36 each on average. These counts move charge from anions to cations, so they compare only between sites with like neighbours, and to about 0.03 electron. In our tests an imbalance of under 0.2 electron followed the gradient poorly.", "Where the asymmetry is near 1, Vzz's sign and axis say little.", "The remaining notes are on the crystal's structure and ground state.", "Another structure of this formula, one from OQMD in space group C2/c too but with its atoms arranged differently, lies 60 meV per atom below the crystal."]}, "run_times": {"this_property": ["r²SCAN+rVV10 single point with electric field gradients (12 atoms, 192 k-points): 6 s on 16 vCPUs (AMD EPYC).", "r²SCAN+rVV10 single point (12 atoms, 192 k-points): 11 s on 16 vCPUs (AMD EPYC).", "Together these used 4.5 vCPU-minutes."]}}